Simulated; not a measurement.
{"formula": "WMn4Al3", "space_group": "P4/mmm", "property": "orbital make-up of the electronic states", "method": {"name": "r²SCAN, with Löwdin's projections of the states", "program": "our DFT code", "known_error": "In our tests on 61 crystals, our DFT code and VASP agreed within 0.05 eV on a centre and 1 point on a share nine times in ten, but another choice of orbitals often changes a share by 10 to 60% of itself, and typically moves a centre by 0.1 eV, or by 0.3 for an early metal's d and 0.7 for a metal's p."}, "notes": ["Our DFT code projects the states on free atoms' orbitals, made orthogonal by Löwdin's method, and our own script averages over energy, so counts and shares are approximate.", "A shell's centre is the mean energy of the middle 80% of its filled states, over all its element's atoms, and its marks are the means around their 10% and 90% points. Its count includes its share of the bonds, so a formally empty shell has one too.", "Energies are from the Fermi level, and states are counted down to −12 eV, or −17 for W 5d and Al 3p. A shell may have gaps between its marks, so its centre is a mean and needn't be a level. Weight in a distant band can pull a mark far out, and the centre too.", "Densities of states are of both spins, and are converged to about 5%, except beside narrow peaks and in dips. Those at the Fermi level are averaged over about 0.1 eV, so beside a steep edge they take in its tail.", "The rest of the states lies in shells that aren't named, such as most elements' outer s, or in no orbital, as between the atoms. Most metals' empty p shells aren't projected on, so their neighbours' counts and shares take in part of that weight.", "These states are calculated without spin–orbit coupling, which would split W 5d.", "The remaining notes are on the crystal's structure and ground state.", "r²SCAN can give a metal moments that are too large, or that the real one lacks, and can choose the wrong order.", "r²SCAN's large moments on Mn made several metals' volumes over 5% too large in our tests."], "structure": {"cell": {"a": 2.959, "c": 12.08}, "sites": [["W", "1a", 0, 0, 0], ["Mn", "2h", 0.5, 0.5, 0.1194], ["Mn", "2h", 0.5, 0.5, 0.369], ["Al", "1b", 0, 0, 0.5], ["Al", "2g", 0, 0, 0.234]], "relaxed_in": "r²SCAN", "starting_structure": "a calculated one from the Alexandria database"}, "values": {"filled_shells": {"W 5d": {"electrons_per_atom": 4.9, "centre_eV": -3.4, "lower_mark_eV": -5.3, "upper_mark_eV": -1.7}, "Mn 3d": {"electrons_per_atom": 6.0, "centre_eV": -2.19, "lower_mark_eV": -4.3, "upper_mark_eV": -0.5}, "Al 3p": {"electrons_per_atom": 2.4, "centre_eV": -3.86, "lower_mark_eV": -7.5, "upper_mark_eV": -1.2}}, "states_at_the_fermi_level_per_eV_per_atom": 0.32, "mean_states_per_eV_per_atom_in_ranges_from_the_fermi_level": {"−1.5 to 0 eV": 0.83, "−0.3 to 0 eV": 0.46, "0 to 0.3 eV": 0.35, "0 to 1.5 eV": 0.71}, "shares_at_the_fermi_level_percent": {"Mn 3d": 74, "Al 3p": 12, "W 5d": 2, "the rest": 12}, "states_at_the_fermi_level_per_eV_per_atom_of_its_element": {"W 5d": 0.052, "Mn 3d": 0.47, "Al 3p": 0.1}}, "ground_state": {"method": "r²SCAN", "program": "our DFT code", "energy_above_hull_meV_per_atom": 101, "magnetic_order": "antiferromagnetic"}, "notes_on_the_results": {"notes": ["Within 1.5 eV of the Fermi level the density of states, per eV and atom and averaged over about 0.1 eV, is highest (1.40) at +1.45 eV. Within 1.5 eV of the Fermi level it is lowest (0.32) at the Fermi level."]}, "run_times": {"this_property": ["Our DFT code, r²SCAN single point with density of states (8 atoms, 432 k-points, 2,904-point k-mesh for the density of states, spin-polarised): 56 s on 16 vCPUs (AMD EPYC)."]}}